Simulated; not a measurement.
{"material": "amorphous SiO₂/largely crystalline HfO₂ with an oxide layer of 50% Be and 50% Mg", "family": "dipole layers between amorphous silica and largely crystalline hafnia", "design": {"dopant": "Mg", "codopant": "Be", "share": 50}, "added_cations_1e14_per_cm2": {"Be": 3.63, "Mg": 3.63}, "method": "Learned potentials made this structure. NEP89 quenched the two films, and PET-MAD relaxed them, and then, with every mass set to 25 u, melted the middle of the stack at 5000 K, held it at 3200 K for 4.5 ps, cooled it to 1400 K in 9 ps and then to 100 K, and relaxed it. r²SCAN at 500 eV (PAW, Γ point, dipole correction) then relaxed it for up to 12 steps, towards 0.12 eV/Å. Atoms tagged 0 stayed where the potentials put them, and those tagged 2 moved as one body. The undoped stacks' and crystalline oxides' values were calculated beforehand in the DFT code, with the same PAW files. A threshold shift is the vacuum step of a blank, which is the same stack with a layer of HfO₂, less this stack's.", "check_against_measurements": "This method missed its check: for six elements, differences between mean shifts were 0.32 V off, where 0.25 was allowed and predicting no change gives 0.44. That supports a large change's direction, and not its size. The other quantities are unchecked. No measured shift was compared for Be.", "limits": "There is no silicon channel, gate metal or fixed charge, and the layer was put at the interface by hand. The potentials have no explicit long-range electrostatics. PET-MAD's energies favour large dipoles more than r²SCAN's do, so it probably exaggerates differences between layers. The slab's free faces can set its gap. The melt's height is fixed by an assumed volume for each oxide, which the added thickness mostly repeats.", "note": "This is one small glass. Its step scatters from glass to glass by 0.6 to 1.2 V, depending on the layer, so only the mean of many is a prediction. A state's shares are as the DFT code divides it among the atoms, and another division would give other shares.", "zero_of_the_shifts": "The blank only adds HfO₂ to HfO₂, which should shift nothing, yet its vacuum step lies 0.26 ± 0.05 V from that of the stack with no layer, for an unknown cause. So the zero of these shifts is unsure by about that much, and those from the blank were mostly more negative than the measured ones. This layer's mean shift is negative from the blank and positive from the stack with no layer, so the calculation doesn't show which way it moves a threshold.", "threshold_shift_of_all_cells_V": {"mean": -0.134, "standard_error": 0.073, "cells": 125, "mean_from_the_stack_with_no_layer": 0.137}, "r2SCAN": {"vacuum_step_hafnia_less_silica_eV": -2.388, "slab_gap_eV": 3.167, "highest_filled_state_shares": {"Si": 0.03, "O": 0.95, "Hf": 0.0, "Be": 0.01, "Mg": 0.01}, "lowest_empty_state_shares": {"Si": 0.0, "O": 0.39, "Hf": 0.61, "Be": 0.0, "Mg": 0.0}, "threshold_shift_V": 0.476, "largest_force_left_eV_per_angstrom": 0.048, "dopants": {"Be": {"effective_coordination_number": 3.31, "oxygen_bond_angstrom": 1.59, "share_of_its_oxygens_on_Si": 0.5, "share_of_its_oxygens_on_Hf": 0.58}, "Mg": {"effective_coordination_number": 3.88, "oxygen_bond_angstrom": 1.992, "share_of_its_oxygens_on_Si": 0.69, "share_of_its_oxygens_on_Hf": 0.38}}, "Si_O_Si_bridges": 40, "oxygens_on_one_Si": 16, "O_O_bonds": 0}, "structure_from_the_learned_potentials": {"cell_angstrom": [10.5, 10.5, 28.0], "elements": "Si Si O O O O Si Si O Si Si Si O O Si O O O O O Si Si Si O Si Si O O Si Si O Si O O O O O Si Si O O O O O O O O O O O Si O Si O O O Si O O O Si O O O O O O O O Si Si O O O O O O O O Hf Hf O Hf Hf O O Hf O O Hf Hf O O O Hf O O O O O O O Hf O O Hf Hf Hf Hf O O Hf Hf O O O Hf Hf O O O O O O Hf O O Hf Hf O O O O Hf O O Hf O O O Hf O Hf O O O O Be O Be Mg O Mg Be Mg Mg O Be O O", "tags": "0101000101110111110101010110000011101111000110111011010110100001100110101222221122222221122112121212111111122221122122211121221212122111112211111111111111111111", "positions_angstrom": [[0.085, 1.847, 6.421], [0.951, 7.984, 9.344], [5.733, 1.923, 9.084], [1.418, 2.396, 11.196], [9.48, 2.924, 5.79], [9.494, 8.159, 6.361], [8.336, 3.964, 6.417], [10.033, 8.999, 11.58], [6.788, 7.422, 6.132], [3.005, 2.414, 11.269], [6.87, 1.728, 10.282], [8.544, 7.908, 13.937], [6.843, 3.628, 5.842], [3.156, 7.292, 12.201], [4.551, 7.685, 11.542], [3.555, 3.067, 12.645], [5.666, 6.632, 12.089], [10.195, 10.435, 12.279], [8.656, 5.58, 6.313], [9.256, 2.639, 15.937], [0.212, 9.227, 6.712], [0.227, 3.518, 11.432], [4.4, 2.756, 8.689], [9.621, 2.773, 12.386], [8.275, 7.118, 6.793], [8.803, 7.222, 9.836], [0.974, 8.553, 10.894], [4.267, 8.167, 5.35], [3.259, 9.254, 6.1], [3.869, 7.798, 8.468], [1.657, 8.867, 5.989], [5.261, 3.991, 6.103], [7.744, 4.591, 16.59], [8.069, 6.306, 10.877], [8.915, 8.777, 10.438], [4.216, 2.88, 5.478], [7.895, 1.486, 13.935], [8.096, 2.739, 12.896], [8.718, 4.087, 15.38], [3.626, 3.248, 10.007], [1.594, 2.156, 5.872], [10.28, 0.24, 6.225], [2.362, 7.375, 8.896], [4.642, 7.891, 9.906], [9.766, 7.901, 12.755], [8.092, 7.309, 8.413], [8.319, 1.61, 9.57], [3.662, 0.904, 11.218], [7.963, 3.993, 13.938], [3.715, 9.208, 7.671], [0.377, 0.058, 13.755], [4.824, 9.182, 12.243], [5.203, 6.975, 6.029], [5.131, 1.077, 13.388], [8.313, 3.641, 7.998], [7.071, 2.761, 11.591], [4.969, 0.244, 11.922], [0.012, 2.103, 8.023], [10.349, 6.802, 9.439], [4.516, 6.73, 7.469], [3.172, 1.799, 6.149], [5.078, 5.465, 5.404], [3.427, 1.845, 7.76], [0.793, 4.888, 11.91], [9.971, 3.669, 9.999], [3.462, 0.288, 5.593], [4.916, 3.97, 7.716], [6.06, 0.323, 16.573], [6.321, 0.401, 11.048], [9.313, 2.744, 8.891], [4.511, 2.633, 13.866], [0.502, 9.185, 8.331], [0.399, 9.638, 18.789], [4.338, 4.3, 20.837], [1.861, 2.545, 22.595], [4.67, 6.05, 22.649], [9.92, 2.543, 22.65], [1.861, 6.048, 22.596], [7.749, 8.534, 16.856], [0.493, 6.512, 15.768], [3.227, 9.547, 21.122], [7.11, 9.549, 22.594], [5.815, 7.796, 22.224], [0.564, 4.292, 22.225], [4.338, 0.798, 20.838], [1.81, 7.798, 20.636], [0.563, 7.794, 22.223], [2.233, 7.365, 16.8], [7.565, 9.138, 13.923], [0.566, 0.793, 22.225], [8.478, 9.546, 21.122], [1.616, 6.674, 14.282], [5.184, 4.704, 17.68], [9.59, 0.794, 20.837], [4.173, 2.831, 17.233], [7.06, 7.794, 20.636], [10.213, 7.513, 17.699], [1.861, 9.545, 22.595], [0.014, 5.156, 17.871], [7.112, 6.049, 22.596], [2.737, 4.316, 16.899], [3.006, 9.412, 18.869], [7.027, 4.175, 18.382], [1.205, 1.41, 14.074], [5.881, 2.41, 18.267], [1.559, 7.942, 18.615], [1.56, 4.184, 18.544], [3.226, 6.049, 21.122], [5.813, 0.796, 22.224], [4.669, 9.546, 22.649], [7.108, 2.545, 22.594], [4.557, 9.62, 17.279], [9.572, 9.405, 16.916], [9.921, 6.044, 22.647], [1.81, 4.296, 20.639], [5.103, 7.613, 17.656], [8.477, 2.543, 21.123], [8.477, 6.044, 21.122], [4.667, 2.55, 22.65], [8.82, 0.73, 17.289], [3.012, 2.636, 18.958], [8.302, 9.504, 19.071], [9.588, 4.292, 20.838], [8.352, 2.636, 18.836], [3.227, 2.549, 21.122], [7.06, 0.796, 20.638], [3.383, 0.864, 17.273], [5.812, 4.298, 22.226], [2.51, 0.423, 15.271], [7.058, 4.298, 20.639], [8.088, 6.101, 18.885], [1.81, 0.799, 20.637], [9.588, 7.795, 20.835], [6.95, 8.02, 18.527], [9.58, 7.855, 15.255], [0.49, 2.365, 18.164], [7.118, 0.728, 18.39], [3.722, 2.171, 15.24], [4.339, 7.798, 20.835], [9.92, 9.544, 22.649], [1.639, 0.698, 18.47], [2.67, 6.049, 18.994], [3.919, 6.141, 16.889], [5.805, 9.722, 18.884], [3.904, 9.425, 15.366], [5.445, 3.789, 14.345], [1.592, 9.483, 14.025], [9.484, 2.188, 17.559], [1.15, 10.407, 16.632], [9.477, 6.211, 18.151], [6.574, 0.096, 14.587], [4.431, 6.495, 15.081], [3.138, 7.906, 14.18], [8.994, 1.367, 15.058], [1.327, 6.593, 12.376], [5.826, 5.668, 13.98], [7.666, 6.576, 13.601], [7.216, 6.549, 12.071], [9.724, 10.494, 14.953], [9.994, 5.001, 15.153]]}, "structure_after_r2SCAN": {"cell_angstrom": [10.5, 10.5, 28.0], "elements": "Si Si O O O O Si Si O Si Si Si O O Si O O O O O Si Si Si O Si Si O O Si Si O Si O O O O O Si Si O O O O O O O O O O O Si O Si O O O Si O O O Si O O O O O O O O Si Si O O O O O O O O Hf Hf O Hf Hf O O Hf O O Hf Hf O O O Hf O O O O O O O Hf O O Hf Hf Hf Hf O O Hf Hf O O O Hf Hf O O O O O O Hf O O Hf Hf O O O O Hf O O Hf O O O Hf O Hf O O O O Be O Be Mg O Mg Be Mg Mg O Be O O", "tags": "0101000101110111110101010110000011101111000110111011010110100001100110101222221122222221122112121212111111122221122122211121221212122111112211111111111111111111", "positions_angstrom": [[0.085, 1.847, 6.421], [0.956, 7.983, 9.324], [5.733, 1.923, 9.084], [1.386, 2.313, 11.118], [9.48, 2.924, 5.79], [9.494, 8.159, 6.361], [8.336, 3.964, 6.417], [10.052, 9.008, 11.531], [6.788, 7.422, 6.132], [2.969, 2.381, 11.199], [6.877, 1.682, 10.253], [8.532, 7.976, 13.874], [6.843, 3.628, 5.842], [3.216, 7.202, 12.076], [4.602, 7.674, 11.471], [3.504, 3.05, 12.571], [5.751, 6.67, 12.013], [10.223, 10.469, 12.17], [8.656, 5.58, 6.313], [9.417, 2.773, 15.812], [0.212, 9.227, 6.712], [0.207, 3.426, 11.436], [4.4, 2.756, 8.689], [9.614, 2.625, 12.365], [8.275, 7.118, 6.793], [8.835, 7.204, 9.812], [0.992, 8.519, 10.883], [4.267, 8.167, 5.35], [3.259, 9.254, 6.1], [3.869, 7.798, 8.468], [1.657, 8.867, 5.989], [5.261, 3.991, 6.103], [7.82, 4.658, 16.44], [8.155, 6.271, 10.873], [8.942, 8.768, 10.387], [4.216, 2.88, 5.478], [7.84, 1.538, 14.031], [8.094, 2.686, 12.887], [8.812, 4.174, 15.227], [3.604, 3.26, 9.985], [1.594, 2.156, 5.872], [10.28, 0.24, 6.225], [2.362, 7.375, 8.896], [4.697, 7.929, 9.86], [9.738, 7.954, 12.716], [8.092, 7.309, 8.413], [8.325, 1.585, 9.544], [3.647, 0.879, 11.136], [8.039, 4.031, 13.809], [3.715, 9.208, 7.671], [0.421, 0.156, 13.624], [4.762, 9.172, 12.229], [5.203, 6.975, 6.029], [5.12, 1.098, 13.281], [8.313, 3.641, 7.998], [7.06, 2.675, 11.592], [4.949, 0.223, 11.84], [0.012, 2.103, 8.023], [10.374, 6.782, 9.405], [4.516, 6.73, 7.469], [3.172, 1.799, 6.149], [5.078, 5.465, 5.404], [3.427, 1.845, 7.76], [0.791, 4.764, 11.982], [9.935, 3.664, 10.024], [3.462, 0.288, 5.593], [4.916, 3.97, 7.716], [6.02, 0.482, 16.469], [6.309, 0.329, 10.977], [9.313, 2.744, 8.891], [4.546, 2.675, 13.725], [0.502, 9.185, 8.331], [0.435, 9.75, 18.654], [4.388, 4.403, 20.673], [1.911, 2.648, 22.431], [4.72, 6.153, 22.485], [9.97, 2.646, 22.486], [1.911, 6.15, 22.432], [7.734, 8.698, 16.7], [0.546, 6.634, 15.618], [3.277, 9.65, 20.958], [7.16, 9.651, 22.43], [5.865, 7.899, 22.06], [0.613, 4.395, 22.06], [4.387, 0.901, 20.674], [1.86, 7.9, 20.472], [0.612, 7.896, 22.059], [2.274, 7.447, 16.678], [7.54, 9.191, 13.836], [0.616, 0.896, 22.061], [8.528, 9.649, 20.958], [1.654, 6.797, 14.139], [5.261, 4.788, 17.491], [9.64, 0.897, 20.673], [4.245, 2.904, 17.096], [7.11, 7.896, 20.472], [10.231, 7.626, 17.581], [1.911, 9.648, 22.431], [0.076, 5.263, 17.742], [7.162, 6.151, 22.432], [2.811, 4.391, 16.756], [3.042, 9.504, 18.733], [7.086, 4.273, 18.22], [1.275, 1.495, 13.95], [5.924, 2.52, 18.186], [1.584, 8.046, 18.465], [1.624, 4.282, 18.379], [3.276, 6.152, 20.958], [5.862, 0.899, 22.06], [4.719, 9.649, 22.485], [7.158, 2.648, 22.43], [4.567, 9.71, 17.166], [9.614, 9.512, 16.765], [9.97, 6.147, 22.483], [1.86, 4.399, 20.475], [5.142, 7.7, 17.529], [8.527, 2.646, 20.959], [8.527, 6.147, 20.958], [4.717, 2.652, 22.486], [8.777, 0.865, 16.973], [3.066, 2.733, 18.812], [8.355, 9.64, 18.89], [9.638, 4.395, 20.674], [8.412, 2.718, 18.66], [3.277, 2.651, 20.958], [7.11, 0.898, 20.474], [3.396, 0.955, 17.138], [5.862, 4.4, 22.061], [2.56, 0.51, 15.128], [7.107, 4.4, 20.475], [8.139, 6.202, 18.721], [1.86, 0.901, 20.473], [9.638, 7.898, 20.671], [6.989, 8.119, 18.357], [9.59, 7.961, 15.183], [0.526, 2.457, 18.034], [7.139, 0.827, 18.215], [3.797, 2.249, 15.13], [4.388, 7.901, 20.671], [9.97, 9.646, 22.485], [1.67, 0.803, 18.32], [2.733, 6.141, 18.845], [3.97, 6.229, 16.749], [5.848, 9.815, 18.742], [3.956, 9.501, 15.251], [5.498, 3.843, 14.129], [1.655, 9.584, 13.884], [9.532, 2.327, 17.403], [1.198, 10.464, 16.5], [9.521, 6.307, 17.984], [6.532, 0.122, 14.516], [4.457, 6.587, 14.949], [3.185, 8.02, 13.991], [8.96, 1.38, 15.174], [1.421, 6.48, 12.247], [5.837, 5.734, 13.869], [7.687, 6.615, 13.59], [7.294, 6.547, 12.042], [9.788, 10.571, 14.826], [10.043, 5.143, 14.997]]}, "run_times": ["melt and quench of 2 cells with the learned potential PET-MAD, 64 runs (160 atoms): 2,148 to 7,943 s each on 4 vCPUs (AMD EPYC, Intel Xeon).", "r²SCAN relaxation, 126 runs (160 atoms): 101 to 791 s each on 16 vCPUs (AMD EPYC, Intel Xeon).", "HSE06 single point, 4 runs (160 atoms): 426 to 880 s each on 16 vCPUs (AMD EPYC, Intel Xeon)."]}